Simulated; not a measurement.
{"formula": "Rb3Ba2US6", "space_group": "C2/m", "property": "magnetic ground state among collinear orders", "method": {"name": "r²SCAN+rVV10", "program": "dft", "known_error": "On compounds of Ce, Yb and the actinides in our tests, it told rightly whether a magnet has a net moment or is an antiferromagnet in 29 of 41, and gave moments to 30 of 43 that have no magnetic order. Its competing phases and elements may have used any of our builds. Put on one zero, their energies agreed within 0.13 meV per atom in nine of ten, but about one magnetic run in fifty ended in another state."}, "notes": ["The moments are spins alone, and a site's is that within a sphere whose radius is about 0.4 of its atom's shortest bond.", "A label such as S1 counts that element's sites, in the structure's order.", "The values with spin–orbit coupling rest on a further run, with no atom moved and the spins started along c. All the others leave it out. A small change in an actinide's spin doesn't show that the coupling matters little.", "A partly filled 5f shell has several states in r²SCAN, and a calculation can end in one that is up to 0.1 eV per atom above the lowest, with another gap and another ranking of the magnetic orders.", "The moments on uranium are the spins alone, without the orbital moment, which opposes the spin and is usually as large or larger. The real moments on uranium, and their order, may be quite different, or they may vanish.", "r²SCAN puts the filled 5f levels of uranium too high and the empty ones too low, so the real gap may be much wider than r²SCAN's.", "With spin–orbit coupling a gap in r²SCAN+rVV10 is usually too narrow, so it needn't be nearer the real one than the gap without."], "caution": "Some of these results are doubtful; see the notes after them.", "structure": {"cell": {"a": 7.648, "b": 13.206, "c": 7.937, "beta": 108.85}, "sites": [["Rb", "2a", 0, 0, 0], ["Rb", "4g", 0, 0.328, 0], ["Ba", "4h", 0, 0.1662, 0.5], ["U", "2d", 0, 0.5, 0.5], ["S", "4i", 0.283, 0, 0.7022], ["S", "8j", 0.211, 0.3564, 0.7021]], "relaxed_in": "r²SCAN+rVV10", "starting_structure": "a calculated one from the Alexandria database"}, "values": {"magnetic_order": "ferromagnetic", "kind_of_order_is_decided_in_this_method": false, "net_moment_μB_per_formula_unit": 1.0, "magnetisation_T": 0.031, "site_moments_μB": {"U": 1.21, "S1": -0.05, "S2": -0.04}, "with_spin_orbit": {"sizes_of_spin_moments_μB": {"U": 1.1}, "net_spin_moment_μB_per_formula_unit": 0.93}, "without_it_on_the_same_k_points": {"sizes_of_spin_moments_μB": {"U": 1.21}, "net_spin_moment_μB_per_formula_unit": 1.0}, "list_of_orders": [{"order": "spins opposed in half of the U–U pairs at 7.63 Å and none at 7.94 Å", "energy_meV_per_magnetic_atom": -0.3}, {"order": "spins opposed in none of the U–U pairs at 7.63 Å and all at 7.94 Å", "energy_meV_per_magnetic_atom": -0.2}, {"order": "spins opposed in all of the U–U pairs at 7.63 Å and none at 7.94 Å", "energy_meV_per_magnetic_atom": -0.2}, {"order": "spins opposed in all of the U–U pairs at 7.63 Å and all at 7.94 Å", "energy_meV_per_magnetic_atom": -0.2}, {"order": "parallel spins", "energy_meV_per_magnetic_atom": 0}]}, "ground_state": {"method": "r²SCAN+rVV10", "program": "dft", "energy_above_hull_meV_per_atom": 0}, "notes_on_the_results": {"notes": ["By their coarse meshes of k-points, the list's energies can be several meV off.", "The magnetic order is undecided, since the lowest states are too close to rank with confidence. One of them has opposed spins and no net moment, and the values are for another. The spins lie 7.6 Å or more apart and hardly couple, so they would be paramagnetic at all but the lowest temperatures.", "No state is clearly lower than this one, of those found from seven collinear starts. The list's distances and energies, per U, are from rougher runs with fewer k-points, on the structure relaxed from parallel spins. With the full k-points, and relaxed only where that promised a gain, the best other state lies 0.2 meV per U lower. That is so slight that parallel spins are shown by convention. In the rougher runs, an opposed order at −0.2 meV per U has a gap in r²SCAN+rVV10 that is 0.08 eV wider than parallel spins'. The list leaves out further states, from −0.2 up."]}}